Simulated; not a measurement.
{"formula": "LaPdSb", "space_group": "P6_3mc", "property": "Mössbauer parameters", "of": {"nucleus": "121Sb"}, "method": {"name": "r²SCAN+rVV10", "program": "dft", "known_error": "In our tests its isomer shifts missed 16 measured ones by 0.5 mm/s on average, and its quadrupole couplings missed 83 measured ones of various elements, three of them Sb's, by 10% in the median."}, "notes": ["The parameters are for atoms at rest. Velocities are for the γ ray of 37.13 keV. The coupling is eQVzz, for the ground level's tabulated quadrupole moment Q of −543 mb (Stone, IAEA, INDC(NDS)-0833, 2021).", "The isomer shift is against InSb, from the density at the nucleus by a straight line that is fitted to the measured shifts of 16 sites. In our tests that line put InSb itself at +0.47 mm/s, and not at zero. How well it ranks similar crystals hasn't been tested.", "Spin–orbit coupling is left out, which can move the gradients at and beside Sb. In our tests it moved some heavy elements' by next to nothing, and Bi's in Bi₂Se₃ by over half."], "values": {"sites": {"Sb": {"isomer_shift_mm_per_s": 1.92, "quadrupole_coupling_mm_per_s": 3.34, "Vzz_1e21_V_per_m2": -7.62, "asymmetry": 0, "Vzz_axis": "along c"}}}, "structure": {"cell": {"a": 4.611, "c": 8.185}, "sites": [["La", "2a", 0, 0, 0], ["Pd", "2b", "1/3", "2/3", 0.2287], ["Sb", "2b", "1/3", "2/3", 0.7588]], "relaxed_in": "r²SCAN+rVV10", "starting_structure": "a calculated one from the Alexandria database"}, "ground_state": {"method": "r²SCAN+rVV10", "program": "dft", "energy_above_hull_meV_per_atom": 0, "magnetic_order": "none"}, "notes_on_the_results": {"notes": ["By Löwdin's projections, Sb's valence shell holds 1.49 s and 3.82 p electrons, of which the p orbital along the axis of Vzz holds 1.34 electrons, and the two across it 1.24 each on average. These counts move charge from anions to cations, so they compare only between sites with like neighbours, and to about 0.03 electron. In our tests an imbalance of under 0.2 electron followed the gradient poorly. In a few test crystals an s electron was worth about −19 mm/s of shift, and a p electron +1."]}, "run_times": {"this_property": ["r²SCAN+rVV10 single point with electric field gradients (6 atoms, 3,240 k-points): 17 s on 16 vCPUs (AMD EPYC).", "r²SCAN+rVV10 single point with electric field gradients (6 atoms, 1,568 k-points): 30 s on 4 vCPUs (AMD EPYC).", "r²SCAN+rVV10 single point (6 atoms, 726 k-points): 26 s on 4 vCPUs (AMD EPYC).", "Together these used 8.3 vCPU-minutes."]}}